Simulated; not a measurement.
{"formula": "InAlN2", "space_group": "Pna2_1", "property": "vacancy", "of": {"defect": "In vacancy", "charge": 0}, "method": {"name": "r²SCAN supercell, relaxed in a fixed cell", "program": "dft", "known_error": "In 25 pure metals the vacancy's energy was 0.3 eV from the measured one on average and up to 1.1 eV off, and five vacancies other than O's in compounds with a gap were 0.2 to 1.1 eV too low; no alloy or metallic compound was checked, and of magnetic compounds only two oxides, whose O vacancies were 0.3 and 0.9 eV too high."}, "notes": ["It is in a supercell of 64 atoms that repeats every 10.3 Å.", "In the compound the chemical potential of In is at most its element's, and wherever it is lower, the vacancy costs less by as much.", "Only the neutral defect was calculated, though in a crystal with a gap a charged one may cost less.", "The remaining notes are on the crystal's structure and ground state.", "The gap in r²SCAN is typically 20 to 30% too narrow, by our tests."], "values": {"formation_energy_with_its_atom_put_in_its_element_eV": 6.2, "the_same_with_no_atom_moved_eV": 6.77, "element_as": "tetragonal In (space group I4/mmm)", "change_of_net_moment_muB": 3.0}, "structure": {"cell": {"a": 5.714, "b": 6.646, "c": 5.359}, "sites": [["In", "4a", 0.0908, 0.1235, 0], ["Al", "4a", 0.0761, 0.6256, 0.0028], ["N", "4a", 0.0596, 0.6032, 0.3545], ["N", "4a", 0.1042, 0.147, 0.4061]], "relaxed_in": "r²SCAN", "starting_structure": "a calculated one from the Materials Project"}, "ground_state": {"method": "r²SCAN", "program": "dft", "energy_above_hull_meV_per_atom": 14, "magnetic_order": "none"}, "notes_on_the_results": {"notes": ["Relaxing moves the nearest atoms: 4 N by 0.19 Å outwards on average.", "The crystal's gap in r²SCAN is 2.04 eV, and the vacancy leaves 1.0 electrons in it, about 0.5 eV above the valence band, and 3.0 empty states in it, about 1.2 eV above the valence band.", "A learned potential (PET-OMat) gave DFT its first guess, and found no other low minimum by pushing the atoms around this vacancy. Four further starting structures for DFT had a new bond between two of the vacancy's anions. Those gave no clearly lower form. Also relaxed: the same site from a starting structure with bonded anions, 1.60 eV higher (its largest move is N's 1.40 Å, its shortest new contact is N–N at 1.38 Å and its highest filled level lies about 1.0 eV above the valence band); the same site from a starting structure with bonded anions, 1.92 eV higher (its largest move is N's 2.27 Å, its shortest new contact is N–N at 1.23 Å and its highest filled level lies about 1.0 eV above the valence band); the same site from a starting structure with bonded anions, 2.49 eV higher (its largest move is N's 1.64 Å, its shortest new contact is N–N at 1.44 Å and its highest filled level lies about 1.0 eV above the valence band)."]}, "run_times": {"this_property": ["The learned potential PET-OMat, relaxations of a supercell with a vacancy (63 atoms, 1 defect position): 35 s on 16 vCPUs (Intel Xeon).", "r²SCAN relaxation in a fixed cell, 10 runs (63 atoms, 2×2×2 k-mesh): from 20 s (5 steps) to 66 s (spin-polarised, 8 steps) on 16 vCPUs (AMD EPYC), summing to 7.9 min.", "r²SCAN relaxation in a fixed cell (64 atoms, 2×2×2 k-mesh, 5 steps): 3 s on one H100 GPU.", "r²SCAN single point, 7 runs: from 6 s (16 atoms, 32 k-points) to 6.8 min (63 atoms, 3×3×3 k-mesh, spin-polarised) on 4 vCPUs, summing to 11 min.", "r²SCAN single point, 9 runs (63 atoms, 2×2×2 k-mesh, spin-polarised): 22 to 34 s each on 16 vCPUs (AMD EPYC), summing to 4.2 min.", "Together these used 4.1 vCPU-hours and 3 s of an H100.", "Its runs, timed or not, include those on the perfect crystal, but not any shared ones behind its element's energy."]}}